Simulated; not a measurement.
{"formula": "CuTi2(PO4)3", "space_group": "R-3c", "property": "refractive index and optical absorption", "method": {"name": "r²SCAN by independent particles, moved to HSE06's gap, without excitons, local fields, phonons or spin–orbit coupling", "program": "dft", "known_error": "In our tests on 54 crystals with direct gaps over 1.2 eV, it missed the refractive index measured below the gap by 3% on average, while Abbe numbers were about a quarter too high, and absorption near the edge was often only half the measured."}, "notes": ["The onsets share the error of HSE06's gap. In our tests on 25 oxides of early transition metals to which it gave 2 to 4 eV, HSE06 missed the measured gap, mostly an edge of absorption, by 0.4 eV on average, and was usually too wide.", "The remaining notes are on the crystal's structure and ground state.", "r²SCAN binds monovalent Cu in oxides too weakly against divalent Cu and the metal, by about 0.1 eV for each Cu atom in our test against measurement. So it makes Cu₂O unstable against CuO and Cu, though the real one is stable.", "r²SCAN puts Cu's and Ag's filled d levels too high, so such a compound's gap is typically 0.8 to 1.5 eV too narrow, and can close."], "caution": "Some of these results are doubtful; see the notes after them.", "structure": {"cell": {"a": 8.572, "c": 20.879}, "sites": [["Cu", "6b", 0, 0, 0], ["Ti", "12c", 0, 0, 0.1407], ["P", "18e", 0.2891, 0, 0.25], ["O", "36f", 0.0026, 0.1885, 0.19], ["O", "36f", 0.024, 0.1892, 0.9194]], "relaxed_in": "r²SCAN", "starting_structure": "a calculated one from the Materials Project"}, "values": {"refractive_index_at_long_wavelengths": 1.95, "electronic_permittivity": 3.81, "refractive_index_at_589_nm": 2.22, "refractive_index_at_589_nm_by_polarisation": {"across c": 2.05, "along c": 2.51}, "birefringence_at_long_wavelengths": 0.209, "birefringence_at_589_nm": 0.464, "abbe_number": null, "onset_of_direct_absorption_at_1_per_μm_eV": 2.18, "onset_above_band_gap_eV": 0.05, "onset_of_direct_absorption_at_10_per_μm_eV": 2.37, "direct_absorption_at_589_nm_per_μm": 0, "efficiency_of_an_ideal_solar_cell_0.5_μm_thick_by_direct_absorption_percent": 17.9}, "ground_state": {"method": "r²SCAN", "program": "dft", "energy_above_hull_meV_per_atom": 13, "magnetic_order": "none"}, "notes_on_the_results": {"notes": ["Every transition is moved up by 1.46 eV, which makes the least direct gap 2.13 eV, as in HSE06. That is also its band gap.", "The transition across r²SCAN's least direct gap, at Γ, is forbidden or nearly so: its Kane energy 2|p|²/m is under 0.01 eV. The first transition at that point whose mean Kane energy is 1 eV or more lies 2.87 eV higher.", "The polarisations' onsets lie close together: their spread, from where one reaches 1 per μm to where all do, is 0.03 eV.", "Up to 9 eV, the mean ε₂, smoothed, has peaks of 1.8 at 2.5 eV, 3.2 at 2.9 eV, 4.9 at 5.7 eV and 1.9 at 7.6 eV.", "The mean index doesn't rise from 656 nm to 486, where it is 2.10 and 2.02, so it has no Abbe number.", "Sunlight (AM1.5G) offers 11.9 mA/cm² above the band gap of 2.13 eV, of which a film 500 nm thick on a mirror, with no reflection at its front, absorbs 10.6. With only the radiative loss of a perfect absorber with that gap, a film's efficiency would be 17.9%. That is as uncertain as the absorption near the edge.", "The shift exceeds the gap that it corrects, so the strength of the absorption near the edge is uncertain."]}, "run_times": {"this_property": ["HSE06 single point with band energies (36 atoms, 50 k-points, bands at 4 k-points): 2.0 min on 16 vCPUs (AMD EPYC).", "r²SCAN single point with independent-particle optics (36 atoms, 4×4×4 k-mesh, 119 empty bands): 23 min on 4 vCPUs (AMD EPYC).", "r²SCAN single point with independent-particle optics (36 atoms, 4×4×4 k-mesh, 1 k-point for the optics, 65 empty bands): 21 s on 16 vCPUs (AMD EPYC).", "Together these used 2.1 vCPU-hours."]}}